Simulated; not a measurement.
{"formula": "InGa3N4", "space_group": "Cm", "property": "point defect", "of": {"defect": "Ga on In's site"}, "method": {"name": "DD-RSH-CAM supercell at one k-point, with the atoms held where r²SCAN left them after a search in PBEsol, and corrected for its size", "program": "VASP 6.6.1, with our DFT code for the band gap and the permittivities, and pydefect 0.10.1 for the correction", "known_error": "This sort of defect wasn't checked systematically, but donors' levels deeper than 0.1 eV were 0.4 eV from measured ones on average, and anion vacancies' 0.2 eV."}, "notes": ["Charges from +2 to −2 were calculated, in a supercell of 72 atoms whose images lie 9.8 Å apart. There, at one mean-value k-point, away from Γ, VASP relaxed 14 defect structures with PBEsol, and then, with r²SCAN, the best at each charge that the defect held. A relaxation stops, often at its first step in the second functional, once it is predicted to gain under 4 meV more in the first or 8 meV in the second, and that gain is counted. One that runs out of steps may have up to 50 meV left. The size correction (after Kumagai and Oba) uses a static permittivity of 10.6 to 11.5 by axis.", "An electron that might trap itself beside it wasn't sought. Only the nearest neighbours are listed, so longer bonds may be left out.", "The remaining notes are on the crystal's structure and ground state.", "The gap in r²SCAN is typically 20 to 30% too narrow, by our tests."], "values": {"host_band_gap_eV": 2.44, "stable_charges": [0], "transition_levels": []}, "structure": {"cell": {"a": 12.063, "b": 3.266, "c": 5.681, "beta": 117.8}, "sites": [["In", "2a", 0, 0, 0], ["Ga", "2a", 0.2459, 0, 0.5812], ["Ga", "2a", 0.4981, 0, 0.5038], ["Ga", "2a", 0.7542, 0, 0.0913], ["N", "2a", 0.1994, 0, 0.1997], ["N", "2a", 0.4265, 0, 0.7427], ["N", "2a", 0.6864, 0, 0.6925], ["N", "2a", 0.9374, 0, 0.2919]], "relaxed_in": "r²SCAN", "starting_structure": "an ordered model of a disordered alloy, made by putting other elements into a structure from the Materials Project or the Crystallography Open Database and relaxing it with the learned potential PET-OMat"}, "ground_state": {"method": "r²SCAN", "program": "our DFT code", "energy_above_hull_meV_per_atom": 55, "magnetic_order": "none"}, "notes_on_the_results": {"notes": ["VASP then ran DD-RSH-CAM on one of the defect's structures and on the perfect cell, with the atoms held. Those are the states that were stable in r²SCAN or might become so, and the hybrid hasn't tested any other charge. The valence-band top is the perfect cell's highest level, moved by r²SCAN's step from its k-point to the true top, and the gap of 2.4 eV is DD-RSH-CAM's by our DFT code. DD-RSH-CAM's share of exact exchange falls from 100% at short range to 17% at long range, which is the inverse of the crystal's electronic permittivity, and is half way between at 0.3 Å.", "The defect is neutral at every Fermi level, with no level found in the gap. No positive state was found to be stable in the gap. No negative state was found to be stable in the gap.", "Counting from the valence-band top, the study from r²SCAN's energies, in HSE06's gap of 2.2 eV, has no level in the gap.", "At a charge of 0, it has 4 N at 1.93 to 1.98 Å, where In had 4 N at 2.09 to 2.13 Å."]}, "run_times": {"this_property": ["Our DFT code, r²SCAN DFPT permittivity and Born charges with their ground state (8 atoms, 240 k-points, 1,080-point k-mesh for the density and further k-points of its own for the field's response): 42 s on 16 vCPUs (AMD EPYC).", "Our DFT code, RPA@r²SCAN dielectric matrix at one q-point with its ground state (8 atoms, 6 k-points, 889 empty bands, 150 eV screening cutoff): 20 s on 4 vCPUs (AMD EPYC).", "Our DFT code, DD-RSH-CAM single point (8 atoms, 225 k-points): 64 s on 16 vCPUs (AMD EPYC).", "Our DFT code, DD-RSH-CAM's screened stand-in single point with band energies (8 atoms, 225 k-points, bands at 1 k-point): 91 s on 16 vCPUs (Intel Xeon).", "Our DFT code, r²SCAN single point (8 atoms, 96 k-points): 4 s on 4 vCPUs (AMD EPYC).", "Our DFT code, HSE06 single point with band energies (8 atoms, 225 k-points, bands at 1 k-point): 77 s on 16 vCPUs (AMD EPYC).", "Our DFT code, r²SCAN single point with band energies (8 atoms, 225 k-points, bands at 4 k-points): 9 s on 4 vCPUs (AMD EPYC).", "Our DFT code, r²SCAN DFPT Γ-point phonons, permittivity and Born charges with their ground state (8 atoms, 240 k-points, 1,080-point k-mesh for the density and further k-points of its own for the field's response): 61 s on 16 vCPUs (AMD EPYC).", "pydefect, finite-size charge corrections, 15 runs: 2 to 3 s each on 4 vCPUs, summing to 32 s.", "Its runs, timed or not, include those on the perfect crystal, and the semilocal search for the defect's structures."]}}